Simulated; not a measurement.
{"property": "XPS core-level shifts at a defect", "host": "monoclinic HfO₂", "formula": "HfO2", "space_group": "P2_1/c", "defect": "Se on a site of O", "symbol": "Se_O(0)", "charge": 0, "series": ["Core-level shifts of the host's atoms around a guest on a site of O in monoclinic HfO₂"], "method": "Every value is calculated by DFT, and not measured, in the plane-wave PAW program VASP 6.6.1. The cell has 144 sites, on a lattice from r²SCAN in our DFT code, with one mean-value k-point, a cutoff of 410 eV and the PAW files Hf_sv_GW, O and Se_GW. The start is the lowest state of this charge in an earlier search of many sites, shapes and spins, in r²SCAN and HSE06. Its relaxation is in the meta-GGA r²SCAN, as a closed shell. That state's bonds, charges and core levels are used to choose at most three atoms, within 5.5 Å of the defect. On that structure, r²SCAN, the screened hybrid HSE06 and the GGA PBEsol give each one's binding energy as the difference of two total energies (ΔSCF), without and with a whole core hole. Its electron leaves the cell, the valence electrons relax, and the atoms and the other core electrons are held. The hole has no spin, and there is no spin–orbit coupling. Such an energy holds a constant of the PAW file, so only its shift is given, from a reference in the same supercell. Our own code aligns each cell with the perfect one by its far atoms' core levels, and takes out the potential of a charged defect's images, as Kumagai and Oba's point charges (Phys. Rev. B 89, 195205) in the crystal's calculated static permittivity. Bader charges are from critic2, with the smooth valence density summed in the whole density's basins, so they can differ from all-electron ones. The warm-ups start from neutral atoms' density, which in a charged cell draws a harmless warning from VASP's mixer (BRMIX).", "definitions": "A positive shift is to a higher binding energy. It's that between two peaks of one sample, with one Fermi level, in the limit of few defects. A defect that moves the Fermi level also moves all the peaks together, which isn't counted. A charged defect's own potential is counted, with no screening by free carriers or by a nearby defect of the other sign. The initial-state part is from the Kohn–Sham core level in the ground state, and the screening part is the rest, which is negative where the electrons screen the hole better than at the reference. The final state is the one that an SCF with a closed shell reached, and there are no satellites, widths or intensities. Few atoms lie beside a dilute defect, so a shift doesn't show that its peak could be seen. A small v is a vacancy.", "lab_check": "This method missed its lab check, whose mark was a mean miss of 25%. On 36 shifts of a host's atom with one or two known bonds changed, r²SCAN's mean miss was 0.63 eV, or 56% of the measured shifts' mean size (59% in HSE06 and 52% in PBEsol). Of the 34 that were measured at 0.3 eV or more, it gave 33 the right sign and 1 almost no shift, but it gave the smaller shift of Si–H in silicon the wrong sign. All are lines of O, C, Si, Ge or As, so no metal's line was checked, and none was measured at a lone defect in a bulk crystal. They are of the same bond at a surface, at an interface or in a film, where its strain, screening and charge differ. Our shift was too large in 13 of the 14 where our defect was charged (mostly O–H), and too small in 15 of the 22 where it was neutral. On 6 shifts between two forms of a guest, mostly in heavily doped or implanted samples, r²SCAN's mean miss was 2.55 eV (89%), with every sign right. Most of that miss is from two shifts in SiO₂ between forms of opposite charge, which it made about 2.5 times too large.", "known_error": "In our tests in r²SCAN, a cell about twice as large moved 35 shifts at 16 charged defects by a mean 0.02 eV (1.5% of their mean size) and at most 0.08, and 12 shifts at 6 neutral ones by a mean 0.04 eV (6%) and at most 0.15, at a deep defect in silicon. A cutoff of 600 eV with harder PAW files for the light elements moved 20 shifts by a mean 0.01 eV (0.7%). Like atoms' core levels in the perfect cells differ by up to 0.04 eV, and mostly by under 0.01, so a shift of under 0.1 eV means little. Searching 47 defects again, with three times the random moves, found a state that was over 0.1 eV lower at 5 of their 154 stable charges (3%), all in oxides.", "notes": ["A list of an atom's neighbours stops at twelve or fourteen, and may skip mere contacts, so more atoms can lie within its range of lengths.", "Se's own line isn't given, as this defect is the reference for Se's other forms in this crystal.", "In our tests on a few gas molecules, this PAW file for Hf, with its frozen core, made Hf 4f shifts from the HfO₂ molecule's line about 0.3 eV (19%) larger than all-electron ΔSCF's in PySCF."], "lines": [{"line": "Hf 4f", "atom": "Hf4", "which": "the Hf whose bonds the defect changes most, or one of several such, which is on or near a site of its own, 2.6 Å from the nearest part of the defect", "neighbours_in_r²SCAN": "6 O at 2.03 to 2.26 Å and 1 Se at 2.65 Å", "Bader_charge_in_r²SCAN_e": 2.57, "against": "the line of Hf in the perfect crystal", "shift_eV": {"r²SCAN": -0.08, "HSE06": -0.07, "PBEsol": -0.07}, "agreement_between_methods": "The three methods agree that it's within 0.1 eV of zero. They span 0.01 eV.", "parts_in_r²SCAN_eV": {"initial_state": 0.13, "screening": -0.21}, "alignment_and_images_included_in_r²SCAN_eV": 0.08, "reference_sites_in_r²SCAN": [{"neighbours": "7 O at 2.04 to 2.25 Å", "Bader_charge_e": 2.65}]}, {"line": "O 1s", "atom": "O20", "which": "of the O at and around the defect, the one with the largest initial-state shift, which is on or near a site of its own, 4.3 Å from the nearest part of the defect", "neighbours_in_r²SCAN": "4 Hf at 2.06 to 2.26 Å", "Bader_charge_in_r²SCAN_e": -1.33, "against": "the line of O on the same kind of site in the perfect crystal", "shift_eV": {"r²SCAN": 0.34, "HSE06": 0.35, "PBEsol": 0.33}, "shift_from_the_mean_line_of_all_its_sites_eV": {"r²SCAN": 0.58, "HSE06": 0.61, "PBEsol": 0.57}, "agreement_between_methods": "The three methods agree on the sign. They span 0.02 eV, or 6% of their mean size.", "parts_in_r²SCAN_eV": {"initial_state": 0.3, "screening": 0.04}, "alignment_and_images_included_in_r²SCAN_eV": 0.08, "reference_sites_in_r²SCAN": [{"is_this_atom's": true, "share": 0.5, "neighbours": "4 Hf at 2.14 to 2.25 Å", "Bader_charge_e": -1.35, "shift_from_the_mean_eV": 0.24}, {"share": 0.5, "neighbours": "3 Hf at 2.04 to 2.14 Å", "Bader_charge_e": -1.29, "shift_from_the_mean_eV": -0.24}]}, {"line": "O 1s", "atom": "O7", "which": "of the O at and around the defect, the one with the largest negative initial-state shift, which is on or near a site of its own, 2.8 Å from the nearest part of the defect", "neighbours_in_r²SCAN": "3 Hf at 2.03 to 2.29 Å", "Bader_charge_in_r²SCAN_e": -1.3, "against": "the line of O on the same kind of site in the perfect crystal", "shift_eV": {"r²SCAN": -0.4, "HSE06": -0.4, "PBEsol": -0.36}, "shift_from_the_mean_line_of_all_its_sites_eV": {"r²SCAN": -0.64, "HSE06": -0.66, "PBEsol": -0.6}, "agreement_between_methods": "The three methods agree on the sign. They span 0.04 eV, or 10% of their mean size.", "parts_in_r²SCAN_eV": {"initial_state": -0.24, "screening": -0.16}, "alignment_and_images_included_in_r²SCAN_eV": 0.08, "reference_sites_in_r²SCAN": [{"share": 0.5, "neighbours": "4 Hf at 2.14 to 2.25 Å", "Bader_charge_e": -1.35, "shift_from_the_mean_eV": 0.24}, {"is_this_atom's": true, "share": 0.5, "neighbours": "3 Hf at 2.04 to 2.14 Å", "Bader_charge_e": -1.29, "shift_from_the_mean_eV": -0.24}]}], "structure_in_r²SCAN": {"shape": "One Se lies 0.81 Å from a 3-fold site of O, with 4 Hf at 2.45 to 2.95 Å and 8 O at 2.68 to 3.01 Å. The site of O that holds Se is of kind 2 of 2, which has 3 Hf at 2.04 to 2.14 Å in the perfect crystal.", "largest_force_eV_per_Å": 0.02, "triplet_above_the_closed_shell_at_this_structure_and_k_point_eV": 3.77, "nearest_and_most_shifted_atoms": {"columns": "atom, x, y and z (Å from the defect's middle), Bader charge (e), and initial-state shift (eV; Hf 4f and O 1s) from its own site in the perfect crystal, or for one of the defect's own atoms from its reference", "rows": ["Se1 0.000 0.000 0.000 -1.00 –", "Hf2 2.291 0.787 -0.362 +2.52 -0.07", "Hf3 -1.091 -2.187 0.166 +2.51 -0.12", "Hf4 -0.479 0.296 -2.585 +2.57 +0.13", "O5 1.056 2.453 0.230 -1.30 -0.20", "O6 -2.046 -0.938 -1.593 -1.36 -0.06", "O7 -0.366 -1.580 2.248 -1.30 -0.24", "O8 -1.598 1.873 -1.411 -1.35 -0.08", "O9 1.322 1.290 -2.267 -1.30 +0.03", "O10 -2.014 1.718 1.258 -1.35 -0.13", "O11 -2.588 -0.880 1.074 -1.35 -0.14", "Hf12 -1.314 0.193 2.633 +2.63 +0.06", "O13 2.707 -0.772 1.053 -1.35 +0.00", "O14 0.762 -3.008 0.358 -1.30 +0.16", "Hf15 -3.084 0.639 -0.378 +2.65 +0.09", "O16 0.416 1.283 2.887 -1.30 +0.05", "Hf17 -0.852 3.272 0.042 +2.65 +0.19", "O18 3.235 1.747 1.266 -1.34 +0.20", "O19 -1.611 -3.479 -1.337 -1.34 +0.19", "O20 -2.082 -3.582 1.313 -1.33 +0.30", "O21 3.701 1.884 -1.407 -1.34 +0.17"]}, "primitive_cell_Å": ["5.1136 0.0000 -0.0068", "0.0000 5.1816 0.0000", "-0.8647 0.0000 5.2237"], "supercell_matrix": [[-1, 2, -1], [1, 2, 1], [2, -1, -1]], "nearest_image_Å": 12.4}, "run_times": ["r²SCAN relaxation in VASP, with core levels and a triplet's single point (144 atoms): 590 s on 16 vCPUs (Intel Xeon).", "r²SCAN relaxation of the perfect cell in VASP, with core levels and Bader charges (144 atoms): 341 s on 16 vCPUs (AMD EPYC).", "r²SCAN single point in VASP, and its Bader charges in critic2, 2 runs (144 atoms): 242 to 274 s each on 16 vCPUs (AMD EPYC).", "r²SCAN single points without a core hole and with each, in VASP, from a semilocal warm-up, 3 runs (144 atoms): 580 to 891 s each on 16 vCPUs (AMD EPYC).", "HSE06 single point without a core hole, in VASP, from a semilocal warm-up, 2 runs (144 atoms): 1,096 to 2,364 s each on 16 vCPUs (AMD EPYC, Intel Xeon).", "HSE06 single point with a core hole, in VASP, from a semilocal warm-up, 6 runs (144 atoms): 1,079 to 1,717 s each on 16 vCPUs (AMD EPYC, Intel Xeon).", "PBEsol single points without a core hole and with each, in VASP, from a semilocal warm-up, 3 runs (144 atoms): 370 to 549 s each on 16 vCPUs (AMD EPYC).", "PBEsol single point without a core hole, in VASP, from a semilocal warm-up (144 atoms): 222 s on 16 vCPUs (AMD EPYC)."]}